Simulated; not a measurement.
{"formula": "CrO3", "space_group": "Ama2", "property": "point defect", "of": {"defect": "interstitial Cu"}, "method": {"name": "r²SCAN+rVV10 supercell at one k-point, searched from several starting structures in PBEsol, corrected for its size, and set against HSE06's band edges", "program": "VASP 6.6.1, with our DFT code for the band edges and the permittivity, and pydefect 0.10.1 for the correction"}, "notes": ["Charges from +3 to −1 were calculated, in a supercell of 64 atoms whose images lie 10.0 Å apart. There, at one mean-value k-point, away from Γ, VASP relaxed 16 defect structures with PBEsol, and then, with r²SCAN+rVV10, the best at each charge that the defect held. A relaxation stops, often at its first step in the second functional, once it is predicted to gain under 4 meV more in the first or 8 meV in the second, and that gain is counted. One that runs out of steps may have up to 50 meV left. The size correction (after Kumagai and Oba) uses a static permittivity of 3.9 to 11.0 by axis.", "Each charge's spin was chosen at a k-point that splits degenerate levels, and in PBEsol unless another came close there, so a higher one may be the true one. Only its likeliest places were calculated, so a lower one may have been missed. Only the nearest neighbours are listed, so longer bonds may be left out.", "The remaining notes are on the crystal's structure and ground state.", "The gap in r²SCAN+rVV10 is typically 20 to 30% too narrow, by our tests."], "caution": "Some of these results are doubtful; see the notes after them.", "values": {"stable_charges": null, "transition_levels": null, "formation_energy_with_fermi_level_at_valence_band_top_eV": null, "formation_energy_with_fermi_level_in_mid_gap_eV": null}, "structure": {"cell": {"a": 5.684, "b": 8.253, "c": 4.683}, "sites": [["Cr", "4b", 0.25, 0.1033, 0], ["O", "4a", 0, 0, 0.1158], ["O", "4b", 0.25, 0.1192, 0.6679], ["O", "4b", 0.25, 0.2778, 0.1313]], "relaxed_in": "r²SCAN+rVV10", "starting_structure": "a calculated one from the Materials Project"}, "ground_state": {"method": "r²SCAN+rVV10", "program": "our DFT code", "energy_above_hull_meV_per_atom": 43, "magnetic_order": "none"}, "notes_on_the_results": {"notes": ["The band edges are HSE06's, by our DFT code, 3.4 eV apart. Aligned by the mean electrostatic potential, HSE06's valence-band top lies 0.73 eV below r²SCAN+rVV10's, and its conduction-band bottom 0.46 eV above r²SCAN+rVV10's, whose gap is 2.22 eV with the supercell's settings. Unless it is said below, a deep level stays put while those edges move, so its depth changes by that edge's shift.", "The defect's levels aren't settled, since at a charge of +3 the whole cell rearranged. Started from the same rearrangement, the perfect supercell gains nothing that matters in PBEsol, so the rearrangement is the defect's own, and reaches too far for this cell.", "The study goes on without counting those runs of the defect, so none of the numbers below is settled. As the Fermi level rises through the gap, the defect's charge goes from +2 to +1, then 0. (+2/+1) lies 0.74 eV above the valence-band top and 2.67 eV below the conduction-band bottom. (+1/0) lies 2.97 eV above the valence-band top and 0.44 eV below the conduction-band bottom. At a charge of 0 the electron has a wide orbital made of the band's own states, so that electron's energy is counted from the conduction-band bottom, and moves with it from r²SCAN to HSE06.", "At a charge of +1, it has 4 O at 1.87 to 1.99 Å. At a charge of 0, with one unpaired electron and 49% of the atoms' spin on two Cr, it has 4 O at 1.84 to 2.02 Å, and one O atom has moved 0.7 Å off its site. At a charge of +2, with one unpaired electron and 58% of the atoms' spin on one Cu, it has 5 O at 1.88 to 2.11 Å.", "Formation energy, not settled: 0.70 eV with the Fermi level in mid-gap (−1.75 eV at the valence-band top and 1.96 eV at the conduction-band bottom), with a chemical potential, counted from the element at 0 K, of −2.07 eV for Cu, in equilibrium with solid Cr₅O₁₂ from the Materials Project and solid CuCrO₄ from the Materials Project. By these energies the crystal can't form from O₂ at 1000 K and 1 bar (−1.10 eV for O), so, of the growths that its competing phases allow, the one that needs the least of that gas is taken, whether or not it is the best. Where the energy is below zero, the defect would form until it had moved the Fermi level. These energies put the crystal 28 meV per atom above its competing phases of other formulas, which is within the functional's error, so it is taken as level with them, which narrows the chemical potentials' range or fixes them.", "At a charge of +2 the defect can capture an electron from the conduction-band bottom, which frees 2.67 eV. Its luminescence isn't settled, since its levels aren't, so these numbers are only for information. The atoms then move, by 3.4 amu^½ Å in mass-weighted distance, and give 0.36 eV to phonons, so the emission peaks at 2.30 eV. Of that relaxation, 0.12 eV is the correction for the cell's size, mostly for the ions' polarisation beyond it. The motion and its forces are only those within the cell. By the forces that set off that motion, the phonons' mean energy is 64 meV, and so the Huang–Rhys factor is 5.7. That makes the band 0.36 eV wide at half its height in the cold, and 0.39 eV at 300 K. The two states' parabolas cross 3.7 eV up, which is the classical barrier to capture without light. Any error in HSE06's gap passes into these energies.", "At a charge of +3 at least one starting structure didn't settle, or rearranged the whole cell, and is left out. Where Cu has a partly filled d or f shell, its levels are less sure, since r²SCAN misplaces such a shell.", "These further numbers aren't settled. Another state at a charge of +3 isn't counted, since the whole cell rearranged. If it is counted, then by r²SCAN+rVV10's own states, at +3, +2, +1, 0 and −1, the uncounted state at a charge of +3 misses being stable by 0.12 eV."], "on_the_method": {"known_error": "This sort of defect wasn't checked systematically, but donors' levels deeper than 0.1 eV were 0.4 eV from measured ones on average, and anion vacancies' 0.6 eV; formation energies were 0.5 eV off for Schottky and Frenkel pairs, nearly all in halides, and a like calculation of neutral oxygen vacancies was 0.8 eV off."}}, "run_times": {"this_property": ["Our DFT code, r²SCAN single point, 2 runs (8 atoms): 6 s (90 k-points) and 12 s (384 k-points) on 4 vCPUs (AMD EPYC).", "Our DFT code, r²SCAN single point with band energies, 3 runs (8 atoms, 90 k-points): from 8 s (bands at 34 k-points) to 14 s (bands at 103 k-points) on 4 vCPUs (AMD EPYC), summing to 33 s.", "Our DFT code, HSE06 single point with band energies (8 atoms, 90 k-points, bands at 2 k-points): 33 s on 16 vCPUs (AMD EPYC).", "Our DFT code, r²SCAN single point with band energies (8 atoms, 180 k-points, bands at 4 k-points): 7 s on 4 vCPUs (AMD EPYC).", "Our DFT code, r²SCAN DFPT Γ-point phonons, permittivity and Born charges with their ground state (8 atoms, 144 k-points, further k-points of its own for the field's response): 13 s on 16 vCPUs (AMD EPYC).", "pydefect, finite-size charge corrections, 21 runs: 2 to 3 s each on 4 vCPUs (AMD EPYC), summing to 52 s.", "Its runs, timed or not, include those on the perfect crystal, and any on an element, but not those behind its hull of competing phases."]}}